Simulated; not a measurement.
{"formula": "K2SnBi", "space_group": "Pbcm", "property": "surface energy and work function", "of": {"face": "(0 1 0)", "termination": "K, with Bi at 1.27 Å beneath it as cut"}, "method": {"name": "r²SCAN+rVV10 on a slab", "program": "dft", "known_error": "In our r²SCAN tests, work functions were 0.2 eV too low on average and up to 0.7 (37 faces of 16 crystals), and five elements' mean surface energies within 21% of measurement; compounds' are untested."}, "notes": ["The surface stress is rough: in our test on one face of a metal, it went from 0.8 to 1.9 N/m with the mesh and the thickness.", "The cut breaks 13.7 K–Bi (3.63 to 3.77 Å), 13.7 K–K (3.86 to 4.38 Å) and 9.2 K–Sn (3.84 Å) bonds per nm², for the two new faces together.", "The slab is bare and stoichiometric. A learned potential (PET-OMat) chose its cut and starting positions, from which r²SCAN+rVV10 relaxed it. A reconstruction may have been missed, and no other thickness was tried.", "The values leave out spin–orbit coupling."], "caution": "Some of these results are doubtful; see the notes after them.", "values": {"surface_energy_J_per_m2": 0.39, "work_function_eV": 1.69, "tensile_surface_stress_averaged_over_directions_N_per_m": 0.2, "outer_atoms_move_out_from_slab_middle_A": {"K": -0.26}}, "structure": {"cell": {"a": 6.767, "b": 13.329, "c": 6.454}, "sites": [["K", "4d", 0.1122, 0.1666, 0.25], ["K", "4d", 0.3404, 0.4907, 0.25], ["Sn", "4c", 0.5906, 0.25, 0], ["Bi", "4d", 0.159, 0.8951, 0.25]], "relaxed_in": "r²SCAN+rVV10", "starting_structure": "a calculated one from the Materials Project", "slab": {"atoms": 16, "thickness_A": 13.3, "surface_cell": {"a": 6.45, "b": 6.77, "gamma": 90.0}}}, "ground_state": {"method": "r²SCAN+rVV10", "program": "dft", "energy_above_hull_meV_per_atom": 0, "magnetic_order": "none"}, "notes_on_the_results": {"notes": ["The atoms of so soft a crystal can stay where the learned potential left them, with forces under the limit, so the outer atoms' moves are unsure."]}, "run_times": {"this_property": ["The learned potential PET-OMat, first guess at the structure, which DFT may not use (16 atoms): 8 s on 4 vCPUs (AMD EPYC).", "The learned potential PET-OMat, screening and relaxations of candidate slabs, 3 runs (at most 112 atoms): from 31 s (1 face) to 5.9 min (14 faces) on 16 vCPUs (AMD EPYC), summing to 7.2 min.", "r²SCAN+rVV10 relaxation in a fixed cell, 4 runs (cell with vacuum): from 25 s (16 atoms, 36 k-points, 6 steps) to 46 s (32 atoms, 18 k-points, 5 steps) on 16 vCPUs (AMD EPYC), summing to 2.2 min.", "r²SCAN+rVV10 single point, 4 runs: from 2.6 min (32 atoms, 45 k-points, cell with vacuum) to 7.5 min (16 atoms, 396 k-points) on 4 vCPUs, summing to 17 min.", "r²SCAN+rVV10 single point, 3 runs: from 19 s (16 atoms, 360 k-points) to 36 s (32 atoms, 45 k-points, cell with vacuum) on 16 vCPUs (AMD EPYC), summing to 76 s.", "Together these used 4.0 vCPU-hours.", "These runs were for 4 cuts of its faces together."]}}